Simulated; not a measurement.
{"formula": "Sr3Al3Ge2SbO14", "space_group": "P321", "property": "point defect", "of": {"defect": "Si on Al's site"}, "method": {"name": "DD-RSH-CAM supercell at one k-point, with the atoms held where r²SCAN left them after a search in PBEsol, and corrected for its size", "program": "Our DFT code for the hybrid's energies, with VASP 6.6.1 for the search and the defect's orbitals, our DFT code for the band gap and the permittivities, and pydefect 0.10.1 for the correction", "known_error": "Seventeen donors' levels were 0.19 eV from measured ones on average, but the six deeper than 0.1 eV were 0.4 off and the worst 1.7. Those checks against measurement, and any on this hybrid's levels in the notes, took its energies from VASP, and weren't repeated with our DFT code's, which are used here."}, "notes": ["Charges from +1 to −1 were calculated, in a supercell of 69 atoms whose images lie 9.7 Å apart. There, at one mean-value k-point, away from Γ, VASP relaxed eleven defect structures with PBEsol, and then, with r²SCAN, the best at each charge that the defect held. A relaxation stops, often at its first step in the second functional, once it is predicted to gain under 4 meV more in the first or 8 meV in the second, and that gain is counted. One that runs out of steps may have up to 50 meV left. The size correction (after Kumagai and Oba) uses a static permittivity of 9.5 to 12.5 by axis.", "Only the nearest neighbours are listed, so longer bonds may be left out.", "In our tests on nine oxides of Zn, Cd or main-group metals, DD-RSH-CAM's gap was always wider than the measured one, by 0.7 eV on average. So this gap may be too wide, and levels may lie nearer one edge or both than is given.", "The remaining notes are on the crystal's structure and ground state.", "The gap in r²SCAN is typically 20 to 30% too narrow, by our tests."], "caution": "Some of these results are doubtful; see the notes after them.", "values": {"host_band_gap_eV": 7.59, "stable_charges": [1, -1], "transition_levels": [{"charges": "+1/-1", "above_valence_band_eV": 6.19, "below_conduction_band_eV": 1.41}]}, "structure": {"cell": {"a": 8.311, "c": 5.051}, "sites": [["Sr", "3e", 0.4259, 0, 0], ["Al", "3f", 0.7512, 0, 0.5], ["Ge", "2d", "1/3", "2/3", 0.4771], ["Sb", "1a", 0, 0, 0], ["O", "2d", "1/3", "2/3", 0.8167], ["O", "6g", 0.0968, 0.2195, 0.7633], ["O", "6g", 0.1586, 0.6998, 0.334]], "relaxed_in": "r²SCAN", "starting_structure": "a calculated one from the Materials Cloud three-dimensional crystals database, as copied in the data set Massive Atomic Diversity"}, "ground_state": {"method": "r²SCAN", "program": "our DFT code", "energy_above_hull_meV_per_atom": 0, "magnetic_order": "none"}, "notes_on_the_results": {"notes": ["VASP then ran DD-RSH-CAM on four of the defect's structures and on the perfect cell, with the atoms held. Those are the states that were stable in r²SCAN or might become so, and the hybrid hasn't tested any other charge. The valence-band top is the perfect cell's highest level, moved by r²SCAN's step from its k-point to the true top, and the gap of 7.6 eV is DD-RSH-CAM's by our DFT code. These values leave out spin–orbit coupling, which hardly changes the ground state's gap. DD-RSH-CAM's share of exact exchange falls from 100% at short range to 33% at long range, which is the inverse of the crystal's electronic permittivity, and is half way between at 0.3 Å. Our DFT code then ran each of VASP's DD-RSH-CAM supercells again, with its own PAW files, starting from VASP's spins, and sought no other spin. The hybrid's energies and forces, the potentials for its size corrections and the perfect cell's levels are all our DFT code's. VASP's runs give only the shapes and heights of the defect's orbitals, which decide whether a state counts, and the atoms' shares of the spin.", "As the Fermi level rises through the gap, the defect's charge goes from +1 to −1. (+1/−1) lies 6.19 eV above the valence-band top and 1.41 eV below the conduction-band bottom. It takes more than one electron at once (negative U), and there the charge 0 lies 0.71 eV higher.", "Counting from the valence-band top, the study from r²SCAN's energies, in HSE06's gap of 5.5 eV, has (+1/0) at 4.36 eV; (0/−1) unsettled at 4.58 eV. That puts (+1/0) 1.11 eV below HSE06's conduction-band bottom. That study's energy at a charge of 0 isn't plain r²SCAN's, whose self-interaction tends to spread a carrier. The trapped electron's energy is taken from its orbital, as calculated in the same structure without that carrier. Not all of that study's levels are settled.", "At a charge of +1, it has 4 O at 1.65 Å, where Al had 4 O at 1.78 Å. At a charge of −1, it has 4 O at 1.58 to 1.67 Å, where Al had 4 O at 1.78 Å, and 2 O atoms have moved 0.7 to 0.9 Å off their sites.", "At a charge of −1, DD-RSH-CAM leaves a force of 1.4 eV/Å, net of any in the perfect cell, on an atom, so that state might gain up to some tenths of an eV by relaxing. With self-interaction taken out, the study in r²SCAN traps an electron 1.11 eV from the conduction-band bottom, at a charge of 0. Methods can differ by half an eV or more on such a carrier, even on one structure."]}, "run_times": {"this_property": ["Our DFT code, r²SCAN DFPT permittivity and Born charges with their ground state (23 atoms, 36 k-points, further k-points of its own for the field's response): 24 s on 16 vCPUs (AMD EPYC).", "Our DFT code, RPA@r²SCAN dielectric matrix at one q-point with its ground state (23 atoms, 2 k-points, 1,261 empty bands, 150 eV screening cutoff): 29 s on 16 vCPUs (AMD EPYC).", "Our DFT code, DD-RSH-CAM single point (23 atoms, 36 k-points): 61 s on 16 vCPUs (AMD EPYC).", "Our DFT code, DD-RSH-CAM's screened stand-in single point with band energies (23 atoms, 36 k-points, bands at 2 k-points): 92 s on 16 vCPUs (AMD EPYC).", "Our DFT code, r²SCAN single point (23 atoms, 36 k-points): 21 s on 4 vCPUs (Intel Xeon Platinum 8259CL).", "Our DFT code, HSE06 single point with band energies (23 atoms, 36 k-points, bands at 2 k-points): 74 s on 16 vCPUs (AMD EPYC).", "Our DFT code, r²SCAN single point with band energies (23 atoms, 72 k-points, bands at 4 k-points): 18 s on 4 vCPUs (AMD EPYC).", "Our DFT code, r²SCAN DFPT Γ-point phonons, permittivity and Born charges with their ground state (23 atoms, 36 k-points, further k-points of its own for the field's response): 71 s on 16 vCPUs (AMD EPYC).", "pydefect, finite-size charge corrections, 18 runs: 2 to 3 s each on 4 vCPUs, summing to 52 s.", "Our DFT code, DD-RSH-CAM single point of a supercell, 5 runs (69 atoms, 1 k-point): from 2.9 min to 14 min (spin-polarised) on 4 vCPUs (Intel Xeon), summing to 41 min.", "Its runs, timed or not, include those on the perfect crystal, and the semilocal search for the defect's structures."]}}